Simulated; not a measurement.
{"formula": "CsRb2HgF5", "space_group": "I4/mcm", "property": "electric field gradients and quadrupole couplings", "method": {"name": "r²SCAN", "program": "dft", "known_error": "These runs use's own PAW data, which differ from the ground state's."}, "notes": ["The gradients are for atoms at rest. Vzz is the tensor's principal value of largest size. A coupling is the size of eQVzz/h, for the isotope's tabulated quadrupole moment Q (Stone, IAEA, INDC(NDS)-0833, 2021). A site's number counts its element's sites in the structure's order.", "Spin–orbit coupling is left out, which can move the gradients at and beside Hg. In our tests it moved some heavy elements' by next to nothing, and Bi's in Bi₂Se₃ by over half.", "We haven't compared a gradient at Hg with measurement, so the known error doesn't cover it.", "The remaining notes are on the crystal's structure and ground state.", "The gap of a halide in r²SCAN is typically 25 to 35% too narrow, by our tests."], "structure": {"cell": {"a": 7.569, "c": 13.407}, "sites": [["Cs", "4a", 0, 0, 0.25], ["Rb", "8h", 0.1693, 0.6693, 0], ["Hg", "4b", 0, 0.5, 0.25], ["F", "4c", 0, 0, 0], ["F", "16l", 0.1487, 0.6487, 0.3593]], "relaxed_in": "r²SCAN", "starting_structure": "a calculated one from the Alexandria database"}, "values": {"sites": {"Cs": {"Vzz_1e21_V_per_m2": -7.24, "asymmetry": 0.0, "isotope": "133Cs", "quadrupole_coupling_size_MHz": 0.601, "highest_NQR_line_MHz": 0.129}, "Rb": {"Vzz_1e21_V_per_m2": -5.53, "asymmetry": 0.11, "isotope": "87Rb", "quadrupole_coupling_size_MHz": 17.9, "highest_NQR_line_MHz": 8.95}, "Hg": {"Vzz_1e21_V_per_m2": -16.3, "asymmetry": 0.0, "Vzz_axis": "along c", "isotope": "201Hg", "quadrupole_coupling_size_MHz": 153, "highest_NQR_line_MHz": 76.5}, "F1": {"Vzz_1e21_V_per_m2": 0.91, "asymmetry": 0.0}, "F2": {"Vzz_1e21_V_per_m2": 10.4, "asymmetry": 0.06}}}, "ground_state": {"method": "r²SCAN", "program": "dft", "energy_above_hull_meV_per_atom": 64, "magnetic_order": "none"}, "run_times": {"this_property": ["r²SCAN single point with electric field gradients (18 atoms, 5×5×5 k-mesh): 12 s on 4 vCPUs (Intel Xeon)."]}}